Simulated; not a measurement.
{"formula": "Na3Sr3BiSb2", "space_group": "P-62m", "property": "band gap", "method": {"name": "HSE06, without phonons or spin–orbit coupling, but for the values that name the coupling", "program": "dft", "known_error": "In our tests on 56 compounds of Tl, Pb or Bi, HSE06 without spin–orbit coupling missed the measured gap by 0.5 eV on average, and was usually too wide."}, "notes": ["The change that spin–orbit coupling makes to the gap is from HSE06 made self-consistent with it.", "In our tests on 16 gaps under 4 eV, HSE06 with the coupling was 0.2 eV narrower than measured on average, and it can be 1 eV narrower in an ionic crystal."], "structure": {"cell": {"a": 8.245, "c": 4.875}, "sites": [["Na", "3f", 0.2438, 0, 0], ["Sr", "3g", 0.5782, 0, 0.5], ["Bi", "1b", 0, 0, 0.5], ["Sb", "2c", "1/3", "2/3", 0]], "relaxed_in": "r²SCAN+rVV10", "starting_structure": "a calculated one from the Open Quantum Materials Database"}, "values": {"band_gap_eV": 1.25, "gap_type": "direct", "valence_top_at": "Γ", "conduction_bottom_at": "Γ", "least_direct_gap_eV": 1.25, "band_gap_with_spin_orbit_eV": 0.93, "least_direct_gap_with_spin_orbit_eV": 0.93}, "ground_state": {"method": "r²SCAN+rVV10", "program": "dft", "energy_above_hull_meV_per_atom": 0, "band_gap_eV": 1.2, "band_gap_with_spin_orbit_eV": 0.92, "magnetic_order": "none"}, "run_times": {"this_property": ["HSE06 single point with band energies (9 atoms, 96 k-points, bands at 2 k-points): 52 s on 16 vCPUs (Intel Xeon).", "HSE06 single point (9 atoms, 16 k-points): 19 s on 16 vCPUs (Intel Xeon).", "HSE06+SOC single point (9 atoms, 16 k-points): 39 s on 16 vCPUs (Intel Xeon).", "Together these used 29 vCPU-minutes."]}}